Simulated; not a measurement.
{"formula": "YMnGe3", "space_group": "P6_3/mmc", "property": "plasma frequency and Fermi velocity", "method": {"name": "r²SCAN", "program": "The DFT code and BoltzTraP2 26.3.1", "known_error": "In our tests on 28 metals, its plasma frequencies missed the measured ones by 13% in the median and were mostly too high, most of all in the magnets Fe and FeSn, at 1.7 and 2.6 times the measured."}, "notes": ["BoltzTraP2 interpolated the bands from 243 irreducible k-points. The sums over the Fermi surface are at 300 K, without spin–orbit coupling. The plasma frequency is Drude's, unscreened. All electrons are taken to have one mean free path λ, which isn't calculated. Correlations that make electrons heavier are left out.", "These are the figures of the magnetic order that is given, and can change much with that order.", "The remaining notes are on the crystal's structure and ground state.", "r²SCAN can give a metal moments that are too large, or that the real one lacks, and can choose the wrong order."], "values": {"plasma_frequency_eV": 3.58, "rms_fermi_velocity_1e5_m_per_s": 4.74, "resistivity_times_mean_free_path_1e-16_ohm_m2": 20.5, "lowest_plasma_frequency_eV": 3.16, "highest_plasma_frequency_eV": 4.3, "resistivity_times_mean_free_path_along_best_axis_1e-16_ohm_m2": 14.7, "resistivity_times_mean_free_path_along_worst_axis_1e-16_ohm_m2": 25.5, "spin_polarisation_of_current_percent": 28}, "structure": {"cell": {"a": 6.108, "c": 5.788}, "sites": [["Y", "2c", "1/3", "2/3", 0.25], ["Mn", "2a", 0, 0, 0], ["Ge", "6h", 0.8047, 0.6094, 0.25]], "relaxed_in": "r²SCAN", "starting_structure": "a calculated one from the Alexandria database"}, "ground_state": {"method": "r²SCAN", "program": "dft", "energy_above_hull_meV_per_atom": 116, "magnetic_order": "ferromagnetic"}, "notes_on_the_results": {"notes": ["The plasma frequency is 3.16 eV in the ab plane and 4.30 along c, with a root mean square of 3.58.", "The resistivity times λ is 25.5 × 10⁻¹⁶ Ω m² in the ab plane and 14.7 along c, with a harmonic mean of 20.5.", "The mean plasma frequency is 2.87 eV for the majority spin and 2.14 eV for the minority spin, which add in squares. In these sums the two spins have 0.28 and 0.12 states per eV and atom, with root-mean-square velocities of 4.55 and 5.16 × 10⁵ m/s. With one relaxation time, the current's spin polarisation is 28%, in favour of the majority spin."]}, "run_times": {"this_property": ["r²SCAN single point with band energies, 5 runs (10 atoms, 576 k-points, spin-polarised): from 9 s (bands at 50 k-points) to 51 s (bands at 320 k-points) on 16 vCPUs (Intel Xeon), summing to 2.8 min.", "BoltzTraP2, band interpolation and Boltzmann transport, 3 runs (10 atoms): from 6 s (9 bands, 50 irreducible k-points) to 9 s (10 bands, 243 irreducible k-points) on 4 vCPUs (AMD EPYC), summing to 22 s.", "Together these used 46 vCPU-minutes."]}}